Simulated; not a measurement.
{"what": "Modifying a surface, as before an etch: added N, on bare Cu(110)", "coverage": "6 N atoms in the cell, which is 8.4 per nm², or 3/4 for each (1×1) cell of the unreconstructed face", "series": "The coverage changes, through 1, 2, 4, 6, 8 and 12 in the cell.", "method": "Plane-wave PAW DFT in our DFT code, with a smooth cutoff centred on 570 eV, a Γ-centred 3×5 mesh, a dipole correction, and Gaussian smearing of 0.2 eV, extrapolated to zero. Slabs and gases were relaxed in r²SCAN+rVV10. RPBE and rev-vdW-DF2 are single points on the r²SCAN+rVV10 structures and lattice, and of those only rev-vdW-DF2 has dispersion. The cell keeps the untreated lattice, so a modified layer can be strained. Energies have no zero-point, thermal or spin–orbit terms, and none is a barrier. Each slab's energy had a search for lower electronic states, spin-polarised ones included. Each gas is the lowest of a few shapes, in each functional's own lowest spin, which needn't be the measured ground state.", "starting_surface": "Cu₆₄, over 71.7 Å². The slab was cut from the bulk crystal, with 8 atomic layers. The lowest 3 are held at the bulk's places.", "search": "Basin hopping with short anneals, on the learned potentials PET-MAD-XS and PET-MAD-S (1.6), which have no spin, tried 5,119 structures, with the added atoms on the surface, in its bonds and beneath it. From the lowest, 200 more were tried on another learned potential. The lowest structures at a lower coverage (repeated at other sites) and with other added elements were also tried here, first on a learned potential. The surface's own atoms could move, but none was added or lost. A structure didn't count if a molecule had come off, if two like added atoms had bonded, if one lay among the held atoms, or if it stood over 6 Å above the starting top. DFT calculated 19 of them and relaxed 12, with PET-MAD-S choosing the optimiser's steps. DFT ranked them without spin, apart from the few that had a search for lower states, and then tried 16 of the others again with spin. The lowest in this cell needn't be the real surface's form, nor one that it can reach.", "known_errors": "This kind's check against measurements passed for structures, and missed for energies and levels. In r²SCAN+rVV10, 25 bond lengths of adatoms on metals, Si and Ge were off by a mean 1.3% (0.03 Å), and the commonest site was right in all 30 layers, though for I on Ni(100) the lowest structure was a rebuilt one, and not the measured overlayer. It overbound H, O, Cl and I on metals by a mean 12% of the bond to the free atom (0.41 eV in 14 cases, against a mark of 8%), and by 28% in the four with a halogen. On those 14, rev-vdW-DF2 erred by 12% and RPBE by 5%. They take the lowest calculated coverage, which can be below the measured one. In r²SCAN+rVV10, eight changes of a work function, ionisation energy or electron affinity were off by a mean 38% (0.51 eV, against a mark of 25%), and 11 of 12 measured signs were right. The largest error was 87% (2.6 eV), for O on diamond, where the search found a rebuilt layer that the real surface needn't have. Against nine measured enthalpies of reactions among main-group gases, the bare electronic energies were off by a mean 2% (0.16 eV) in r²SCAN+rVV10, 8% in RPBE, 5% in rev-vdW-DF2 and 2% in HSE06. Against four of tungsten's fluorides, which also lack spin–orbit coupling, r²SCAN+rVV10 overbound by a mean 7% (0.9 eV). Removal energies haven't been checked against measurements, and aren't etch rates. They can jump by several eV between coverages, with how well the hole heals. Of about 1,600 whose remaining atoms another calculation also reached, a fifth were over 10% lower with the rest in its lowest known form. RPBE's removal energies can be far below the others'. In one test each on Si, TiN and HfO₂, relaxing the slabs in RPBE at its own volume raised them by 1, 5 and 19% (up to 0.65 eV), which closed under a fifth of that difference. A second search, twice as hard and from another seed, ended over 0.05 eV a cell above or below the first in 3 of 78 plain overlayers, and in 33 of 76 rebuilt layers. Those 33 differed by a median 3% of the mean reaction energy (0.04 eV), and four by over 10%. On the same structures and one k-point, VASP differed from our DFT code by a mean 0.7% in both 173 reaction energies (0.01 eV) and 100 removal energies (0.03 eV). Lower structures can still have been missed. A rebuilt layer's shift of levels depends on the structure that its search ended in, which all the methods share. In 76 such layers a second search moved it by a mean 22% (0.24 eV) in r²SCAN+rVV10, and by up to 2 eV, with a change of sign. It moved 78 plain overlayers' shifts by a mean 4%, and seven of those by 0.05 to 0.5 eV.", "lowest_structure_in_r²SCAN+rVV10": "Back bonds broken in the cell: 21. Added atoms that lie beneath a neighbour: 3. Atoms other than H, N, O, S and halogens that lie over 1.2 Å from the starting places that they best match: 6 Cu (up to 2.3 Å; 2 lifted by over 1.5 Å, and at most 1.6). New bonds among the surface's own atoms: 5 Cu–Cu.", "reaction_energies_eV (negative is downhill)": [{"reaction": "1/2 N₂(g) → N(surface)", "mean_from_the_starting_surface": {"r²SCAN+rVV10": 0.39, "RPBE": 1.08, "rev-vdW-DF2": 0.59}, "methods_on_its_sign": "they agree", "mean_from_4_to_6_in_the_cell": {"r²SCAN+rVV10": 0.39, "RPBE": 1.24, "rev-vdW-DF2": 0.61}}, {"reaction": "N(g) → N(surface)", "mean_from_the_starting_surface": {"r²SCAN+rVV10": -4.4, "RPBE": -3.98, "rev-vdW-DF2": -4.56}, "methods_on_its_sign": "they agree"}, {"reaction": "NH₃(g) → N(surface) + 3/2 H₂(g)", "mean_from_the_starting_surface": {"r²SCAN+rVV10": 1.39, "RPBE": 1.88, "rev-vdW-DF2": 1.44}, "methods_on_its_sign": "they agree"}], "taking_off_an_atom": {"about": "The energy to take one atom of the surface into the gas, alone or with ligands from within 5 Å. PET-MAD-S ranked up to 12 unlike atoms that have enough within that reach, mostly with only their own and the nearest others, and DFT relaxed what the easiest of those left behind. That had no further search, so each value is an upper bound on its reaction's energy in this cell. A lone atom was taken from a modified site. Bonds and moves are net changes, since a like atom can drop into the hole. Only these products were tried.", "from_this_surface": [{"leaves_as": "Cu(g)", "its_unpaired_electrons_in_r²SCAN+rVV10": 1, "energy_eV": {"r²SCAN+rVV10": 4.09, "RPBE": 3.31, "rev-vdW-DF2": 3.67}, "methods_on_the_sign": "they agree", "bonds_cut": {"Cu–Cu": 5, "Cu–N": 2}, "net_bonds_gained_by_the_rest": {"Cu–Cu": 8, "Cu–N": 1}, "atoms_tried": 9, "largest_move_of_the_rest_Å": 1.68}], "from_the_starting_surface": [{"leaves_as": "Cu(g)", "its_unpaired_electrons_in_r²SCAN+rVV10": 1, "energy_eV": {"r²SCAN+rVV10": 4.51, "RPBE": 3.31, "rev-vdW-DF2": 3.91}, "methods_on_the_sign": "they agree", "bonds_cut": {"Cu–Cu": 7}, "atoms_tried": 3, "largest_move_of_the_rest_Å": 0.06}]}, "the_modified_layer": {"about": "All in r²SCAN+rVV10, as means over each group. For the surface's own atoms, two numbers are the values before and after the modification. Bonds are judged by distance. A back bond joins two of the starting surface's atoms, other than H and terminal groups, and counts as broken once it's 25% longer or another atom has gone into it. ICOHP (more negative for a stronger covalent bond, and not a bond energy) and the bond order ICOBI come from our DFT code's own, still provisional projection, and compare only between bonds of the same elements. Bader's charges are left out where their basins are in doubt. Löwdin's depend on the projection, and show only trends.", "added_atoms": [{"atoms": "3 N, bonded to 4 Cu", "height_over_those_Å": 0.45, "Bader_charge_e": -1.2, "Löwdin_charge_e": -1.24, "N–Cu": {"length_Å": 1.826, "range_Å": [1.78, 1.87], "ICOHP_eV": -3.46, "ICOBI": 0.45}}, {"atoms": "2 N, bonded to 6 Cu, with at least one of those over 0.6 Å above it", "height_over_those_Å": 0.38, "Bader_charge_e": -1.32, "Löwdin_charge_e": -1.32, "N–Cu": {"length_Å": 1.928, "range_Å": [1.8, 2.17], "ICOHP_eV": -2.59, "ICOBI": 0.31}}, {"atoms": "1 N, bonded to 5 Cu, with at least one of those over 0.6 Å above it", "height_over_those_Å": 0.08, "Bader_charge_e": -1.29, "Löwdin_charge_e": -1.31, "N–Cu": {"length_Å": 1.893, "range_Å": [1.82, 2.02], "ICOHP_eV": -2.84, "ICOBI": 0.36}}], "lowest_and_highest_added_atom_over_the_starting_top_Å": [-0.82, 1.27], "mean_distance_to_the_nearest_like_added_atom_Å": {"N": 3.59}, "the_surface's_atoms": [{"atoms": "5 Cu, bonded to 1 N of the added atoms", "rise_Å": 0.01, "Bader_charge_e": [0.02, 0.16], "change_of_Löwdin_charge_e": 0.14, "back_bonds_an_atom": {"before": 12.0, "kept": 11.2, "broken": 0.8, "new": {"Cu": 0.2}}, "kept_back_bonds": {"to": "Cu", "length_Å": [2.515, 2.57], "ICOHP_eV": [-0.83, -0.72], "ICOBI": [0.102, 0.095]}}, {"atoms": "10 Cu, bonded to 2 N of the added atoms", "rise_Å": 0.38, "Bader_charge_e": [-0.01, 0.54], "change_of_Löwdin_charge_e": 0.49, "back_bonds_an_atom": {"before": 7.8, "kept": 6.1, "broken": 1.7, "new": {"Cu": 0.9}}, "kept_back_bonds": {"to": "Cu", "length_Å": [2.482, 2.617], "ICOHP_eV": [-0.9, -0.5], "ICOBI": [0.132, 0.067]}}, {"atoms": "2 lifted Cu, bonded to 2 N of the added atoms", "rise_Å": 1.6, "Bader_charge_e": [-0.01, 0.51], "change_of_Löwdin_charge_e": 0.44, "back_bonds_an_atom": {"before": 11.0, "kept": 6.0, "broken": 5.0}, "kept_back_bonds": {"to": "Cu", "length_Å": [2.483, 2.626], "ICOHP_eV": [-0.89, -0.52], "ICOBI": [0.127, 0.074]}}], "broken_back_bonds_in_the_cell": 21}, "levels_eV": {"work_function_before_and_after": {"r²SCAN+rVV10": [4.54, 5.0], "RPBE": [4.3, 4.68], "rev-vdW-DF2": [4.73, 5.13]}, "its_change": {"r²SCAN+rVV10": 0.46, "RPBE": 0.38, "rev-vdW-DF2": 0.41}}, "other_structures": {"others_that_r²SCAN+rVV10_relaxed_to_within_0.01_to_0.2_eV_a_cell": 2, "some_with_other_sites_or_bonds (which needn't be the next lowest)": [{"r²SCAN+rVV10_energy_above_this_one_eV_a_cell": 0.1, "added_atoms": "4 N bonded to 5 Cu, with at least one of those over 0.6 Å above it; 2 N bonded to 4 Cu. Broken bonds of the surface's own: 10. New ones: 4."}]}, "structure": {"about": "Relaxed in r²SCAN+rVV10, in Cartesian Å, and without its 32 deepest atoms.", "cell": [[10.07, 0.0, 0.0], [0.0, 7.121, 0.0], [0.0, 0.0, 28.0]], "added": ["N 4.25 3.56 12.00", "N 4.24 0.00 11.97", "N 7.92 0.00 11.60", "N 7.68 3.56 10.59", "N 1.18 3.56 9.92", "N 1.11 0.00 9.91"], "others": ["Cu 4.27 5.34 11.94", "Cu 4.27 1.78 11.94", "Cu 6.06 0.00 11.55", "Cu 7.84 1.79 11.19", "Cu 7.84 5.33 11.19", "Cu 5.88 3.56 11.09", "Cu 2.75 3.56 10.94", "Cu 2.72 0.00 10.92", "Cu 9.49 0.00 10.68", "Cu 9.50 3.56 10.49", "Cu 1.21 5.34 9.63", "Cu 1.21 1.78 9.63", "Cu 6.13 1.60 9.55", "Cu 6.13 5.52 9.55", "Cu 3.76 5.35 9.49", "Cu 3.76 1.77 9.49", "Cu 7.57 3.56 8.57", "Cu 7.58 0.00 8.35", "Cu 5.05 3.56 8.34", "Cu 2.53 3.56 8.26", "Cu 2.51 0.00 8.26", "Cu 10.04 0.00 8.22", "Cu 4.99 7.12 8.19", "Cu 0.02 3.56 8.15", "Cu 6.31 1.80 7.08", "Cu 6.31 5.32 7.08", "Cu 8.79 5.33 7.07", "Cu 8.79 1.79 7.07", "Cu 3.79 1.80 7.02", "Cu 3.79 5.32 7.02", "Cu 1.26 1.77 6.99", "Cu 1.26 5.35 6.99"]}, "run_times": ["r²SCAN+rVV10 relaxation of the starting surface in our DFT code, with other functionals' single points (64 atoms): 1,625 s on 16 vCPUs (AMD EPYC).", "r²SCAN+rVV10 relaxations of a gas in our DFT code, with other functionals' single points, 5 runs (1 to 4 atoms): 29 to 352 s each on 8 vCPUs (AMD EPYC, Intel Xeon).", "relaxations with the treatment undone, on the learned potential PET-MAD-S (1.6): 36 s on 32 vCPUs (AMD EPYC 9755).", "r²SCAN+rVV10 relaxations of the surfaces that products leave behind, in our DFT code, with other functionals' single points, 2 runs (63 to 69 atoms): 877 to 2,808 s each on 32 vCPUs (AMD EPYC, Intel Xeon).", "basin hopping on the learned potentials PET-MAD-XS and PET-MAD-S (1.6), 2 runs (70 atoms): 734 to 903 s each on 16 vCPUs (Intel Xeon).", "random changes to structures, with no calculation: 8 s on 4 vCPUs (AMD EPYC).", "relaxations with a learned potential, and not DFT, 3 runs (70 atoms): 1 to 50 s each on one shared H100.", "r²SCAN+rVV10 relaxations of a coverage's candidates in our DFT code, with other functionals' single points, 2 runs (70 atoms): 2,359 to 4,487 s each on 32 vCPUs (AMD EPYC, Intel Xeon 6975P-C)."]}